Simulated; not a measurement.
{"formula": "VSeS", "space_group": "R-3m", "property": "plasma frequency and Fermi velocity", "method": {"name": "r²SCAN+rVV10", "program": "The DFT code and BoltzTraP2 26.3.1", "known_error": "In our tests on 28 metals, its plasma frequencies missed the measured ones by 13% in the median and were mostly too high, most of all in the magnets Fe and FeSn, at 1.7 and 2.6 times the measured."}, "notes": ["BoltzTraP2 interpolated the bands from 1352 irreducible k-points. The sums over the Fermi surface are at 300 K, without spin–orbit coupling. The plasma frequency is Drude's, unscreened. All electrons are taken to have one mean free path λ, which isn't calculated. Correlations that make electrons heavier are left out.", "These are the figures of the magnetic order that is given, and can change much with that order.", "The remaining notes are on the crystal's structure and ground state.", "Without a U, r²SCAN+rVV10 can turn an insulating sulfide or selenide with moments into a metal, as r²SCAN did GaV₄S₈ in our tests, though most such metals had no gap in HSE06 either.", "r²SCAN+rVV10 can give a metal moments that are too large, or that the real one lacks, and can choose the wrong order."], "caution": "The crystal's structure or ground state is in some doubt; see the notes after the results.", "values": {"plasma_frequency_eV": 1.42, "rms_fermi_velocity_1e5_m_per_s": 2.18, "resistivity_times_mean_free_path_1e-16_ohm_m2": 83.5, "lowest_plasma_frequency_eV": 0.28, "highest_plasma_frequency_eV": 1.72, "resistivity_times_mean_free_path_along_best_axis_1e-16_ohm_m2": 58.2, "resistivity_times_mean_free_path_along_worst_axis_1e-16_ohm_m2": 646, "spin_polarisation_of_current_percent": -42}, "structure": {"cell": {"a": 3.328, "c": 36.158}, "sites": [["V", "6c", 0, 0, 0.0769], ["Se", "6c", 0, 0, 0.2119], ["S", "6c", 0, 0, 0.3731]], "relaxed_in": "r²SCAN+rVV10", "starting_structure": "a calculated one from the Alexandria database"}, "ground_state": {"method": "r²SCAN+rVV10", "program": "dft", "energy_above_hull_meV_per_atom": 43, "magnetic_order": "ferromagnetic", "kind_of_order_is_decided_in_this_method": false}, "notes_on_the_results": {"notes": ["The plasma frequency is 1.72 eV in the ab plane and 0.28 along c, with a root mean square of 1.42.", "The resistivity times λ is 58.2 × 10⁻¹⁶ Ω m² in the ab plane and 646 along c, with a harmonic mean of 83.5.", "The mean plasma frequency is 0.76 eV for the majority spin and 1.19 eV for the minority spin, which add in squares. In these sums the two spins have 0.28 and 0.03 states per eV and atom, with root-mean-square velocities of 1.24 and 5.76 × 10⁵ m/s. With one relaxation time, the current's spin polarisation is 42%, in favour of the minority spin.", "The remaining notes are on the crystal's structure and ground state.", "The crystal's relaxation began in space group C2/m with 6 atoms in the primitive cell, and ended within 0.03 Å of the higher symmetry of space group R-3m.", "The magnetic order is undecided, since the lowest states are too close to rank with confidence."]}, "run_times": {"this_property": ["r²SCAN+rVV10 single point with band energies, 6 runs (6 atoms, 900 k-points, spin-polarised): from 17 s (bands at 320 k-points) to 27 s (bands at 531 k-points) on 16 vCPUs (AMD EPYC), summing to 2.2 min.", "BoltzTraP2, band interpolation and Boltzmann transport, 3 runs (6 atoms, 12 bands): from 8 s (176 irreducible k-points) to 14 s (1,352 irreducible k-points) on 4 vCPUs (AMD EPYC), summing to 30 s.", "Together these used 37 vCPU-minutes."]}}